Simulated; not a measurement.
{"formula": "C14H11N3S2", "space_group": "P-1", "property": "effective masses", "method": {"name": "r²SCAN+rVV10 without spin–orbit coupling or phonons, as the bare bands' conductivity masses, averaged over each edge's carriers at 300 K", "program": "The DFT code and BoltzTraP2 26.3.1"}, "notes": ["A carrier's mass is the harmonic mean over directions.", "The distance to the next band is the least at one k-point, among the states within 0.1 eV of the edge.", "A density-of-states mass gives the effective density of states at 300 K, and can lie under the conductivity mass where a band isn't parabolic.", "Values are capped at 50 mₑ. A heavier mass is only rough, and the interpolation's noise can make it far too light.", "Coordinates of k are in the reciprocal axes of the conventional cell."], "caution": "The crystal's structure or ground state is in some doubt; see the notes after the results.", "values": {"electron_mass_mₑ": 4.6, "electron_masses_by_direction_mₑ": {"at 9° from the normal to the ab plane": 2.0, "at 11° from b": 8.1, "at 9° from the normal to the bc plane": 23}, "electron_density_of_states_mass_mₑ": 5.1, "effective_density_of_conduction_states_at_300_K_per_cm3": 2.9e+20, "conduction_bottom_at": "zone-boundary point k = (0.5, 0.5, 0)", "distance_to_the_next_conduction_band_eV": 0.06, "hole_mass_mₑ": 6.6, "hole_masses_by_direction_mₑ": {"at 9° from [1−10]": 3.2, "at 3° from [110]": 7.9, "at 2° from the normal to the ab plane": "over 50"}, "hole_density_of_states_mass_mₑ": 5.8, "effective_density_of_valence_states_at_300_K_per_cm3": 3.5e+20, "valence_top_at": "zone-boundary point k = (0.5, 0, 0.5)", "distance_to_the_next_valence_band_eV": 0.04}, "structure": {"cell": {"a": 7.268, "b": 7.988, "c": 12.041, "alpha": 73.89, "beta": 79.1, "gamma": 64}, "sites": [["C", "2i", 0.0833, 0.3358, 0.307], ["C", "2i", 0.0909, 0.154, 0.335], ["C", "2i", 0.1248, 0.4192, 0.192], ["C", "2i", 0.1585, 0.8654, 0.2564], ["C", "2i", 0.1716, 0.3186, 0.1059], ["C", "2i", 0.176, 0.137, 0.1377], ["C", "2i", 0.2177, 0.991, 0.0741], ["C", "2i", 0.3074, 0.9068, 0.8902], ["C", "2i", 0.3222, 0.7182, 0.9211], ["C", "2i", 0.3466, 0.9863, 0.7713], ["C", "2i", 0.3737, 0.612, 0.8377], ["C", "2i", 0.3866, 0.2657, 0.5855], ["C", "2i", 0.3934, 0.8787, 0.6884], ["C", "2i", 0.4077, 0.6928, 0.7215], ["H", "2i", 0.0472, 0.414, 0.3742], ["H", "2i", 0.0612, 0.0794, 0.4215], ["H", "2i", 0.1206, 0.5619, 0.1721], ["H", "2i", 0.2045, 0.3761, 0.0156], ["H", "2i", 0.2755, 0.2532, 0.5423], ["H", "2i", 0.2958, 0.658, 1.0117], ["H", "2i", 0.3708, 0.4131, 0.5604], ["H", "2i", 0.3914, 0.4649, 0.8619], ["H", "2i", 0.4218, 0.9385, 0.598], ["H", "2i", 0.4503, 0.6085, 0.6566], ["H", "2i", 0.4562, 0.8257, 0.4399], ["N", "2i", 0.1379, 0.0603, 0.2496], ["N", "2i", 0.202, 0.8332, 0.1509], ["N", "2i", 0.2613, 0.0266, 0.9631], ["S", "2i", 0.1302, 0.7283, 0.3843], ["S", "2i", 0.3333, 0.218, 0.7402]], "relaxed_in": "r²SCAN+rVV10", "starting_structure": "a measured one from the Crystallography Open Database"}, "ground_state": {"method": "r²SCAN+rVV10", "program": "dft", "energy_above_hull_meV_per_atom": 234, "magnetic_order": "none"}, "notes_on_the_results": {"notes": ["Holes, whose edge lies at the zone-boundary point k = (0.5, 0, 0.5): 3.18 mₑ at 9° from [1−10], 7.94 at 3° from [110] and 64 at 2° from the normal to the ab plane, with a harmonic mean of 6.58. Their density-of-states mass, with all bands and valleys, is 5.76 mₑ. At the edge's own wavevector, the next band lies 0.14 eV lower. Among the states within 0.1 eV of the edge, that vertical distance falls to about 0.04 eV.", "The remaining notes are on the crystal's structure and ground state.", "In our tests on crystals of molecules, so narrow a gap in r²SCAN+rVV10 was typically 25 to 40% narrower than HSE06's, which may itself be too narrow."], "on_the_method": {"known_error": "We have no test on crystals of molecules or on bands as narrow as its electrons' and holes', whose masses depend strongly on the functional, and whose real carriers often hop as small polarons."}}, "run_times": {"this_property": ["r²SCAN+rVV10 single point with band energies, 6 runs (60 atoms, 18 k-points): from 10 s (bands at 1 k-point) to 79 s (bands at 270 k-points) on 16 vCPUs (Intel Xeon), summing to 5.1 min.", "BoltzTraP2, band interpolation and Boltzmann transport (60 atoms, 4 bands, 570 irreducible k-points): 4 s on 4 vCPUs (AMD EPYC).", "Together these used 82 vCPU-minutes."]}}